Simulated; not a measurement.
{"formula": "LaYIrO6", "space_group": "P-31c", "property": "magnetic ordering temperature, exchange couplings and magnons", "method": {"name": "r²SCAN fit to collinear orders' energies, with a classical Monte Carlo", "program": "The DFT code and UppASD 6.0.2", "known_error": "On insulators in our tests, it came within a quarter of the measured ordering temperature for 8 of 17, and was mostly too high."}, "notes": ["These values belong to the calculated collinear order, which may well not be the real one, and another order would have others.", "The couplings are from the energies of collinear orders, with the relaxed crystal held. 10 runs were made, in cells of up to 36 atoms. The k-meshes have 40 to 75 points.", "The model leaves out anisotropy, which can hold a collinear order against a small gain.", "The Curie–Weiss temperature is much rougher than an ordering temperature, and can have the wrong sign where couplings compete.", "A coupling's neighbours are the number of such pairs that an atom of its first site has, on average.", "With the same couplings, quantum spins S would have mean-field and Curie–Weiss temperatures (S + 1)/S times as large as these classical ones.", "The values leave out spin–orbit coupling.", "The remaining notes are on the crystal's structure and ground state.", "With spin–orbit coupling a gap in r²SCAN is usually too narrow, so it needn't be nearer the real one than the gap without.", "The magnetic orders were compared without spin–orbit coupling, which is strong on Ir, and can change which is lowest.", "r²SCAN can choose the wrong magnetic order, or give one to a crystal that really has none."], "caution": "Some of these results are doubtful; see the notes after them.", "structure": {"cell": {"a": 5.516, "c": 10.064}, "sites": [["La", "2b", 0, 0, 0], ["Y", "2c", "1/3", "2/3", 0.25], ["Ir", "2d", "2/3", "1/3", 0.25], ["O", "12i", 0.0428, 0.3803, 0.6409]], "relaxed_in": "r²SCAN", "starting_structure": "a calculated one from the Alexandria database"}, "values": {"neel_temperature_K": null, "mean_field_temperature_K": null, "curie_weiss_temperature_K": -159, "model_keeps_the_order": false, "magnon_bandwidth_meV": null, "mean_spins_with_what_they_induce_μB": {"Ir": 3.0}, "chief_couplings": [{"pair": "Ir–Ir", "distance_Å": 5.52, "neighbours": 6, "spins": "67% opposed", "J_meV": -2.98}, {"pair": "Ir–Ir", "distance_Å": 5.96, "neighbours": 6, "spins": "67% opposed", "J_meV": -3.03}, {"pair": "Ir–Ir", "distance_Å": 8.12, "neighbours": 6, "spins": "parallel", "J_meV": -0.85}]}, "ground_state": {"method": "r²SCAN", "program": "dft", "energy_above_hull_meV_per_atom": 64, "magnetic_order": "antiferromagnetic"}, "notes_on_the_results": {"notes": ["They are fitted to E = −Σ J e·e over pairs of unit vectors, so a positive J favours parallel spins. There are 3 couplings, out to 8.1 Å, which take in those of longer bonds. The fit misses the energies by 0.12 meV per spin, where those energies span 24 meV per spin.", "All of one atom's couplings add up to: Ir +6.90 meV. In such a sum each counts as positive where it favours this order. In the model, parallel spins lie 24 meV per spin above this order, with the structure held.", "Cooled in UppASD, the model ends in another collinear order, 1.7 meV per spin below this order. That gain is 33.1% of the cooled state's energy. In that state the Ir–Ir pairs at 5.96 Å that are opposed in this order have a mean cosine of 0.00, and the Ir–Ir pairs at 5.96 Å that are parallel in this order have a mean cosine of −1.00.", "In a classical Monte Carlo (UppASD) the cooled state orders at 14 K, against 40 K in mean field. Since that state isn't the collinear order that was calculated, neither of its temperatures is given as a value. In one direction its order has next to no stiffness, since its layers or chains are hardly coupled or since couplings cancel, and a lone layer or chain of such spins never quite orders. So the Monte Carlo's figure is only an estimate: the temperature at which the order spreads across the finite sample that was simulated, or across one of its layers. Whether and where the real crystal orders would depend on its anisotropy and on quantum fluctuations, which are left out.", "The remaining notes are on the crystal's structure and ground state.", "The ground state's band edges weren't searched for again with spin–orbit coupling, so its gap with that may be too wide.", "Without a U, the gap in r²SCAN of a compound with moments on an open d shell can be several times too narrow."]}, "run_times": {"this_property": ["r²SCAN single point, 8 runs (36 atoms, spin-polarised): from 14 s (48 k-points) to 45 s (45 k-points) on 16 vCPUs (AMD EPYC), summing to 3.2 min.", "r²SCAN single point, 2 runs (18 atoms, 75 k-points, spin-polarised): 19 to 28 s each on 4 vCPUs (AMD EPYC).", "UppASD, classical Heisenberg Monte Carlo temperature scan with the model's ground state (4 spins and 36 couplings per cell, supercells of some thousands of spins): 1.7 min on 16 vCPUs (Intel Xeon).", "Together these used 81 vCPU-minutes."]}}